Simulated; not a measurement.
{"material": "Hf0.5Zr0.5O2 with Al on 6.25% of the cation sites and compensating vacancies on 1.56% of the O sites, as a (001) film at -3% biaxial strain", "wanted": "its permittivity, stiffness and piezoelectric constants", "series": ["Hf0.5Zr0.5O2 with 2 Al on cation sites and 1 anion vacancy, in a cell of 32 formula units, as a (001) film: the strain changes", "Fluorite oxides with 2 Al on cation sites and 1 anion vacancy, in a cell of 32 formula units, as a (001) film at -3% strain: the host changes", "Hf0.5Zr0.5O2 with 2 X on cation sites and 1 anion vacancy, in a cell of 32 formula units, as a (001) film at -3% strain: the element X changes"], "method": "Plane-wave PAW DFT in our DFT code, at 0 K, in a neutral periodic cell of 32 formula units, Hf15Zr15Al2O63, with a smooth cutoff centred at 570 eV (510 in HSE06). Structures were searched with the learned potential PET-MAD, and relaxed on the forces of r²SCAN+rVV10. The cations are in one fixed quasi-random arrangement. Vacancies and guest anions are on the lowest sites that a search of each stress-free phase found. The search for the tetragonal phase leans against forms in which Hf and Zr lose their eighth bond, so such a form can lie lower. The film is a bulk cell with no surfaces, whose plane is held at this strain from the same composition's stress-free polar phase (positive is tensile). It can stretch and shear out of that plane. The other phases are clamped to that plane, each in the lowest of the orientations that fit it best. One that wasn't found may last in an orientation that fits less well. Values in r²SCAN, PBEsol and LDA are each relaxed again in that functional, on its own lattice. Gaps are between the last filled and the first empty level on four k-points that include Γ, after a search for lower electronic states, and HSE06's are on the r²SCAN+rVV10 structures. Optical permittivities and Born charges are by perturbation theory, on k-points that our DFT code refines. The ions' harmonic response, the stiffness and the Berry phases are by finite differences on the k-point (¼, ¼, ¼).", "definitions": "Permittivities are relative and at fixed strain, stiffnesses are at fixed field, and piezoelectric constants are the proper ones. All are those of one domain, with no part from moving walls, hopping defects or a change of phase. Axes 1, 2 and 3 are x, y and z, which lie along or near each cell's a, b and c. In the polar phase a is the long axis, and c points along the polarisation as counted from the fluorite structure. The tetragonal phase has a cell like the fluorite's, and its fourfold axis is that of its largest shift, which is usually a. d33f is along the normal of the film, with the plane across it clamped. A mean is a third of the trace. Stiffnesses are the slopes of the stress in the strained state, and C13 is that of σ3. The effective polar frequency is that at which one vibration with all the Born charges' strength would give the ions' part of the permittivity. The shifts are means along axis 3, for a field or a strain along it, and linearity is tested only there. Coordinations are Hoppe's effective ones.", "known_errors": ["Mean errors of r²SCAN+rVV10 against measurements at room temperature, with marks that were set beforehand: monoclinic and polar fluorites' static permittivity, 17% on 4 values (mark 25%); bulk yttria-stabilised zirconia's static permittivity, 21% on 4 values (mark 20%) and 44% on 1 change with doping, which misses; doped tetragonal and cubic films' static permittivity, 41% on 6 values (mark 25%), which misses; yttria-stabilised zirconia's optical permittivity, 9% on 1 value (mark 10%).", "For HfO2 and its alloys alone, the sizes were off by these amounts: static permittivity −31 to +145% (8 values).", "For ZrO2 and its alloys alone, the sizes were off by these amounts: static permittivity −11 to +27% (6 values); optical permittivity +9% (1 value).", "Laboratories differ by up to about half on these permittivities. Stiffnesses, piezoelectric constants, strained films and uncompensated vacancies weren't checked against measurements.", "Against denser k-meshes, in one or two doped cells, the semilocal permittivities, stiffnesses and e33 moved by 0.2% at most, and the shears' e by under 2%, but the one k-point splits tetragonal HfO2's two equal principal values by up to 6%.", "In 16 polar cells VASP, along our DFT code's patterns of shifts, differed on average by 2.9% in the ions' part of ε33, 3.7% in e33 and 0.6% in C33.", "In 3 doped hafnias, the standard deviation between two or three quasi-random arrangements was 0 to 2% in the monoclinic phase's mean static permittivity, 1 to 5% in the polar one's, 18 to 39% in the tetragonal one's and 7 to 43% in e33.", "In 5 doped zirconias, the standard deviation between two or three quasi-random arrangements was 0 to 1% in the monoclinic phase's mean static permittivity, 1 to 10% in the polar one's, 2 to 7% in the tetragonal one's and 3 to 32% in e33."], "doubts": ["Some of these results are doubtful; see the notes after them."], "phases": {"polar orthorhombic (Pca2₁)": {"mean_static_permittivity": {"r²SCAN+rVV10": 22.5, "r²SCAN": 23.2, "PBEsol": 23.7, "LDA": 22.9}, "static_permittivity_normal_to_the_film": {"r²SCAN+rVV10": 27.1, "r²SCAN": 28.1, "PBEsol": 28.0, "LDA": 27.3}, "static_permittivity_11_22_33": {"r²SCAN+rVV10": [18.8, 21.8, 27.1], "r²SCAN": [19.4, 22.3, 28.1], "PBEsol": [19.7, 23.3, 28.0], "LDA": [18.7, 22.5, 27.3]}, "mean_optical_permittivity": {"r²SCAN+rVV10": 4.82, "r²SCAN": 4.8, "PBEsol": 5.25, "LDA": 5.25}, "e33_C_per_m2": {"r²SCAN+rVV10": -0.21, "r²SCAN": -0.14, "PBEsol": -0.07, "LDA": -0.25}, "e31_C_per_m2": {"r²SCAN+rVV10": -0.34, "r²SCAN": -0.59, "PBEsol": -0.12, "LDA": 0.11}, "e32_C_per_m2": {"r²SCAN+rVV10": -1.61, "r²SCAN": -1.58, "PBEsol": -1.53, "LDA": -1.52}, "e15_C_per_m2": {"r²SCAN+rVV10": 0.06, "r²SCAN": -0.02, "PBEsol": 0.11, "LDA": 0.17}, "e24_C_per_m2": {"r²SCAN+rVV10": 1.01, "r²SCAN": 1.01, "PBEsol": 1.07, "LDA": 1.13}, "d33f_pm_per_V": {"r²SCAN+rVV10": -0.51, "r²SCAN": -0.42, "PBEsol": -0.2, "LDA": -0.57}, "C11_C22_C33_GPa": {"r²SCAN+rVV10": [446, 414, 447], "r²SCAN": [429, 413, 440], "PBEsol": [428, 399, 430], "LDA": [459, 421, 457]}, "C23_C13_C12_GPa": {"r²SCAN+rVV10": [166, 137, 212], "r²SCAN": [164, 127, 203], "PBEsol": [162, 135, 207], "LDA": [173, 153, 225]}, "C44_C55_C66_GPa": {"r²SCAN+rVV10": [79, 85, 133], "r²SCAN": [75, 79, 128], "PBEsol": [74, 80, 127], "LDA": [78, 86, 135]}, "gap_eV": {"r²SCAN+rVV10": 4.16, "r²SCAN": 4.17, "PBEsol": 3.68, "LDA": 3.68, "HSE06": 5.3}, "lattice_constants_A": {"r²SCAN+rVV10": [5.083, 4.868, 5.148], "r²SCAN": [5.103, 4.879, 5.159], "PBEsol": [5.073, 4.864, 5.144], "LDA": [5.023, 4.828, 5.108]}, "what_explains_them_in_r²SCAN+rVV10": {"angles_deg": [90.3, 90.5, 90.0], "volume_per_cation_site_A3": 31.85, "density_g_per_cm3": 8.322, "by_element": {"Al": {"coordination": 5.3, "bond_A": 1.908, "bader_charge_e": 2.6, "mean_born_charge_e": 3.38, "shift_against_O_pm_per_MV_per_cm": 0.76, "shift_against_O_pm_per_percent_of_strain": -1.31}, "Hf": {"coordination": 6.7, "bond_A": 2.108, "bader_charge_e": 2.72, "mean_born_charge_e": 5.2, "shift_against_O_pm_per_MV_per_cm": 0.89, "shift_against_O_pm_per_percent_of_strain": -0.31}, "Zr": {"coordination": 6.6, "bond_A": 2.115, "bader_charge_e": 2.68, "mean_born_charge_e": 5.3, "shift_against_O_pm_per_MV_per_cm": 0.91, "shift_against_O_pm_per_percent_of_strain": -0.46}, "O": {"coordination": 3.3, "bond_A": 2.095, "bader_charge_e": -1.37, "mean_born_charge_e": -2.61}}, "mean_stress_in_the_plane_GPa": -14.6, "anions'_mean_polar_shift_A": 0.262, "vacancies'_and_guest_anions'_sites": [{"what": "anion vacancy", "bonded_sites": ["Al", "Zr", "Zr"], "nearest_dopant_A": 2.1}], "effective_polar_frequency_per_cm": 316, "ions'_part_of_the_permittivity_33": {"linear": 22.2, "between fields of ±1 MV/cm": 22.3}, "with_the_ions_clamped": {"e33_C_per_m2": 0.63, "C33_GPa": 479}, "ions'_part_of_e33_C_per_m2": {"linear": -0.84, "between strains of ±0.5%": -0.84}}}, "tetragonal (P4₂/nmc)": {"orientation": "It has its fourfold axis along the film's normal.", "mean_static_permittivity": {"r²SCAN+rVV10": 30.5, "r²SCAN": 27.9, "PBEsol": 29.5, "LDA": 36.2}, "static_permittivity_normal_to_the_film": {"r²SCAN+rVV10": 18.1, "r²SCAN": 18.2, "PBEsol": 19.3, "LDA": 19.1}, "static_permittivity's_principal_values": {"r²SCAN+rVV10": [18.1, 34.7, 38.8], "r²SCAN": [18.2, 29.2, 36.3], "PBEsol": [19.3, 33.0, 36.2], "LDA": [19.1, 36.9, 52.6]}, "mean_optical_permittivity": {"r²SCAN+rVV10": 4.78, "r²SCAN": 4.73, "PBEsol": 5.19, "LDA": 5.26}, "gap_eV": {"r²SCAN+rVV10": 4.49, "r²SCAN": 4.49, "PBEsol": 3.99, "LDA": 4.04, "HSE06": 5.61}, "lattice_constants_A": {"r²SCAN+rVV10": [5.083, 4.868, 5.256], "r²SCAN": [5.103, 4.879, 5.288], "PBEsol": [5.073, 4.864, 5.249], "LDA": [5.023, 4.828, 5.156]}, "share_of_Hf_and_Zr_with_eight_bonds_of_those_that_vacancies_allow": {"r²SCAN+rVV10": 0.65, "r²SCAN": 0.34, "PBEsol": 0.65, "LDA": 0.91}, "what_explains_them_in_r²SCAN+rVV10": {"angles_deg": [87.4, 89.5, 90.0], "volume_per_cation_site_A3": 32.48, "density_g_per_cm3": 8.161, "by_element": {"Al": {"coordination": 4.0, "bond_A": 1.786, "bader_charge_e": 2.59, "mean_born_charge_e": 3.23, "shift_against_O_pm_per_MV_per_cm": 0.44}, "Hf": {"coordination": 6.2, "bond_A": 2.1, "bader_charge_e": 2.72, "mean_born_charge_e": 5.18, "shift_against_O_pm_per_MV_per_cm": 0.5}, "Zr": {"coordination": 6.5, "bond_A": 2.128, "bader_charge_e": 2.69, "mean_born_charge_e": 5.31, "shift_against_O_pm_per_MV_per_cm": 0.5}, "O": {"coordination": 3.1, "bond_A": 2.089, "bader_charge_e": -1.37, "mean_born_charge_e": -2.6}}, "mean_stress_in_the_plane_GPa": -9.0, "anions'_mean_tetragonal_shift_along_a_b_c_A": [0.01, 0.02, 0.31], "vacancies'_and_guest_anions'_sites": [{"what": "anion vacancy", "bonded_sites": ["Al", "Hf", "Hf", "Hf"], "nearest_dopant_A": 2.3}], "effective_polar_frequency_per_cm": 257, "ions'_part_of_the_permittivity_33": {"linear": 13.5, "between fields of ±1 MV/cm": 13.5}}}, "monoclinic (P2₁/c)": {"orientation": "It has its long axis (when stress-free) along the film's normal and its twofold axis in the film's plane.", "mean_static_permittivity": {"r²SCAN+rVV10": 17.6, "r²SCAN": 17.9, "PBEsol": 18.4, "LDA": 17.6}, "static_permittivity_normal_to_the_film": {"r²SCAN+rVV10": 15.2, "r²SCAN": 15.4, "PBEsol": 15.8, "LDA": 15.1}, "static_permittivity's_principal_values": {"r²SCAN+rVV10": [14.7, 18.3, 19.7], "r²SCAN": [14.9, 18.8, 20.1], "PBEsol": [15.3, 19.1, 20.8], "LDA": [14.7, 18.1, 20.0]}, "mean_optical_permittivity": {"r²SCAN+rVV10": 4.67, "r²SCAN": 4.64, "PBEsol": 5.07, "LDA": 5.09}, "gap_eV": {"r²SCAN+rVV10": 4.18, "r²SCAN": 4.2, "PBEsol": 3.62, "LDA": 3.6, "HSE06": 5.3}, "lattice_constants_A": {"r²SCAN+rVV10": [5.083, 4.868, 5.388], "r²SCAN": [5.103, 4.879, 5.412], "PBEsol": [5.073, 4.864, 5.39], "LDA": [5.023, 4.828, 5.342]}, "what_explains_them_in_r²SCAN+rVV10": {"angles_deg": [97.3, 90.2, 90.0], "volume_per_cation_site_A3": 33.06, "density_g_per_cm3": 8.016, "by_element": {"Al": {"coordination": 5.3, "bond_A": 1.911, "bader_charge_e": 2.59, "mean_born_charge_e": 3.35, "shift_against_O_pm_per_MV_per_cm": 0.6}, "Hf": {"coordination": 6.5, "bond_A": 2.099, "bader_charge_e": 2.71, "mean_born_charge_e": 5.13, "shift_against_O_pm_per_MV_per_cm": 0.4}, "Zr": {"coordination": 6.4, "bond_A": 2.104, "bader_charge_e": 2.67, "mean_born_charge_e": 5.23, "shift_against_O_pm_per_MV_per_cm": 0.42}, "O": {"coordination": 3.3, "bond_A": 2.088, "bader_charge_e": -1.36, "mean_born_charge_e": -2.57}}, "mean_stress_in_the_plane_GPa": -12.7, "vacancies'_and_guest_anions'_sites": [{"what": "anion vacancy", "bonded_sites": ["Al", "Hf", "Zr"], "nearest_dopant_A": 2.0}], "effective_polar_frequency_per_cm": 365, "ions'_part_of_the_permittivity_33": {"linear": 10.7, "between fields of ±1 MV/cm": 10.7}}}}, "changes": {"from": "Hf0.5Zr0.5O2 with Al on 6.25% of the cation sites and compensating vacancies on 1.56% of the O sites, as a (001) film at 0% biaxial strain", "the polar phase's static permittivity normal to the film": {"r²SCAN+rVV10": -3.0, "r²SCAN": -2.0, "PBEsol": -3.4, "LDA": -1.3, "methods_agree_on_the_sign": "yes"}, "the polar phase's e33, in C/m²": {"r²SCAN+rVV10": 1.16, "r²SCAN": 0.99, "PBEsol": 1.31, "LDA": 1.04, "methods_agree_on_the_sign": "yes"}, "the polar phase's d33 with its plane clamped, in pm/V": {"r²SCAN+rVV10": 3.21, "r²SCAN": 2.5, "PBEsol": 3.88, "LDA": 2.72, "methods_agree_on_the_sign": "yes"}, "the monoclinic phase's static permittivity normal to the film, with its long axis (when stress-free) along the film's normal and its twofold axis in the film's plane": {"r²SCAN+rVV10": -0.3, "r²SCAN": -0.4, "PBEsol": -0.3, "LDA": -0.3, "methods_agree_on_the_sign": "yes"}}, "r²SCAN+rVV10_structure_of_the_polar_phase": {"cell_A": [[10.166, 0.0, 0.0], [0.0, 9.737, 0.0], [-0.098, -0.058, 10.296]], "fractional_positions": {"Al": "0.0014 0.9899 0.9935; 0.7829 0.5054 0.7295", "Hf": "0.9827 0.9914 0.4979; 0.0128 0.7677 0.2406; 0.9852 0.4934 0.4986; 0.0025 0.2544 0.7518; 0.7336 0.7600 0.4993; 0.7351 0.2689 0.5144; 0.5203 0.7495 0.7494; 0.5170 0.7530 0.2488; 0.4760 0.4870 0.0049; 0.4843 0.4896 0.5068; 0.5119 0.2630 0.7533; 0.2681 0.9885 0.2504; 0.2335 0.7613 0.0012; 0.2331 0.7614 0.4987; 0.2254 0.2522 0.0003", "Zr": "0.0155 0.7610 0.7499; 0.9787 0.4908 0.9940; 0.0173 0.2551 0.2498; 0.7688 0.9891 0.7556; 0.7540 0.9935 0.2528; 0.7399 0.7527 0.9903; 0.7679 0.4884 0.2541; 0.7322 0.2681 0.9856; 0.4902 0.9861 0.0036; 0.4850 0.9914 0.5041; 0.5208 0.2604 0.2586; 0.2676 0.9878 0.7549; 0.2597 0.4898 0.7515; 0.2643 0.4893 0.2524; 0.2328 0.2598 0.5040", "O": "0.8737 0.8524 0.8700; 0.8810 0.8572 0.6197; 0.8652 0.8519 0.3680; 0.8870 0.9039 0.1093; 0.9334 0.5887 0.8095; 0.8151 0.5908 0.5669; 0.9384 0.5903 0.3153; 0.8171 0.5913 0.0790; 0.8509 0.3718 0.8613; 0.8823 0.3659 0.6272; 0.8703 0.3517 0.3776; 0.8774 0.3399 0.1180; 0.9165 0.1052 0.8707; 0.8266 0.1025 0.5928; 0.9278 0.0898 0.3213; 0.6207 0.8896 0.8737; 0.6329 0.8990 0.6257; 0.6172 0.8955 0.3739; 0.6388 0.8789 0.1251; 0.6888 0.6449 0.8109; 0.5628 0.6668 0.5638; 0.6848 0.6592 0.3209; 0.5639 0.6568 0.0651; 0.6010 0.3821 0.8905; 0.6376 0.4078 0.6436; 0.6216 0.3994 0.3852; 0.6278 0.3934 0.1299; 0.6748 0.1551 0.8221; 0.5663 0.1682 0.5741; 0.6851 0.1606 0.3415; 0.6202 0.1295 0.0952; 0.3728 0.8484 0.8781; 0.3812 0.8498 0.6275; 0.3695 0.8509 0.3751; 0.3852 0.8518 0.1257; 0.4335 0.5826 0.8184; 0.3126 0.5866 0.5648; 0.4360 0.5830 0.3189; 0.3076 0.5858 0.0698; 0.3557 0.3509 0.8767; 0.3800 0.3545 0.6281; 0.3720 0.3500 0.3796; 0.3798 0.3451 0.1270; 0.4323 0.0909 0.8292; 0.3175 0.0884 0.5731; 0.4376 0.0858 0.3188; 0.3276 0.0908 0.0718; 0.1160 0.9047 0.8821; 0.1309 0.9008 0.6242; 0.1169 0.8998 0.3737; 0.1377 0.8945 0.1252; 0.1850 0.6658 0.8202; 0.0659 0.6655 0.5654; 0.1825 0.6671 0.3118; 0.0557 0.6687 0.0603; 0.1077 0.3900 0.8734; 0.1267 0.3965 0.6258; 0.1204 0.3981 0.3753; 0.1270 0.3934 0.1218; 0.1749 0.1587 0.8169; 0.0637 0.1614 0.5716; 0.1855 0.1598 0.3217; 0.0639 0.1431 0.0742"}}, "notes_on_the_results": {"doubts": ["In r²SCAN+rVV10, r²SCAN and PBEsol the tetragonal cell has distorted with the cell's own period, and only 34 to 65% of the Hf and Zr that could have eight bonds keep them. That can halve its permittivity. The other methods are in a less distorted form."]}, "run_times": ["one phase's search with PET-MAD, and its r²SCAN+rVV10 relaxations in our DFT code, 3 runs (95 atoms): 912 to 1,065 s each on 4 vCPUs (AMD EPYC).", "one phase's search with PET-MAD, and its r²SCAN+rVV10 relaxations in our DFT code, 3 runs (95 atoms): 923 to 1,369 s each on 8 vCPUs (AMD EPYC).", "one phase's r²SCAN+rVV10 relaxations in our DFT code as a clamped film, with starts and steps from PET-MAD, 3 runs (95 atoms): 152 to 434 s each on 8 vCPUs (AMD EPYC).", "r²SCAN+rVV10 relaxations and responses to fields and strains, for 3 phases, in our DFT code (95 atoms): 3,146 s on 16 vCPUs (AMD EPYC).", "the phases relaxed again in r²SCAN, in our DFT code, with steps from PET-MAD (95 atoms): 314 s on 8 vCPUs (AMD EPYC).", "r²SCAN relaxations and responses to fields and strains, for 3 phases, in our DFT code (95 atoms): 1,983 s on 16 vCPUs (AMD EPYC).", "the phases relaxed again in PBEsol, in our DFT code, with steps from PET-MAD (95 atoms): 191 s on 8 vCPUs (AMD EPYC).", "PBEsol relaxations and responses to fields and strains, for 3 phases, in our DFT code (95 atoms): 1,142 s on 16 vCPUs (AMD EPYC).", "the phases relaxed again in LDA, in our DFT code, with steps from PET-MAD (95 atoms): 274 s on 8 vCPUs (AMD EPYC).", "LDA relaxations and responses to fields and strains, for 3 phases, in our DFT code (95 atoms): 915 s on 16 vCPUs (AMD EPYC).", "HSE06 single points in our DFT code, with a search for lower electronic states (95 atoms): 25 s on one H200."]}